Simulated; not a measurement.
{"series": "Mo(110) | about 7.5 N atoms per nm² | another conductor", "what_changes": "that conductor, and with it the match of the lattices", "about": "These values are gathered from the members' own records, and the series may have further members that aren't given here. A pair of members is compared in the methods that have both. The methods disagree on it if two put it in opposite orders, each by more than any stated margin, and it's otherwise too close to tell if one is within that margin. Signs are counted likewise. A percentage is null where the mean size is within the margin. Agreement between methods doesn't show that they're right.", "quantities": [{"quantity": "the specific resistance at 300 K, in fΩ m²", "methods_and_checks": ["Landauer transmission at zero bias between perfect leads, by plane-wave DFT, with every method on one structure. The value is 1/G − (1/G₁ + 1/G₂)/2, where G₁ and G₂ are the ballistic conductances of the two leads alone. A join with foreign atoms is in the lowest form that was found with the conductors' faces free to rearrange, and not as a process would leave it. Leads of one conductor are aligned or twinned, so their clean join has no ordinary grain boundary and little or no resistance, whereas two conductors' has its own. Its values can differ twofold between nearly tied forms, or between repeats. This method missed its lab check. On sharp joins of 27 pairs of elemental metals, the main method differed from the resistances measured in cold, mostly sputtered multilayers by a factor of 1.8 on average, with 16 too high, and several off by over threefold. A magnet counted by a quarter of the sum of its two spins' resistances. Without the 4 pairs that mix most in those samples the mean factor was 1.6. Where two pairs' measurements differ by over 75%, it ordered them rightly 83% of the time. Through a layer of h-BN it was many orders of magnitude under the one measurement, whose transferred sheet may not have been in clean contact. We found no usable measurement for a conducting liner, a residue or a compound's join."], "members": [{"member": "Cu(111)", "note": "It has 7.8 per nm². 11:14 cells of Mo:Cu, with their closest rows 4° apart and strains of up to 1.7%. From the bottom up, the repeat's layers of atoms around the N are 11 Mo / 11 Mo / 2 N / 10 Mo + 3 N / 1 N / 14 Cu / 14 Cu, with 2.2, 1.4, 0.9, 1.1, 1.3 and 2.1 Å between their mean heights. The plane there that the fewest bonds between the leads' atoms cross has 67% as many as in the lower crystal, counting a bond as fading from 2.77 to 3.09 Å. Other forms, in r²SCAN: 1.08 (0.01 J/m² higher) and 1.1 (0.02 J/m² higher).", "r²SCAN": 1.07, "PBEsol": 1.04, "LAK": 1.11}, {"member": "C54 TiSi2(001)", "note": "It has 7.7 per nm². 4:11 cells of TiSi2:Mo, with their closest rows 13° apart and strains of up to 2.0%. From the bottom up, the repeat's layers of atoms around the N are 8 Si + 4 Ti / 8 Si + 4 Ti / 9 Mo + 4 N / 2 N / 11 Mo / 11 Mo, with 2.2, 2.1, 1.0, 1.4 and 2.2 Å between their mean heights. The plane there that the fewest bonds between the leads' atoms cross has 65% as many as in the lower crystal, counting a bond as fading from 2.8 to 3.12 Å. Other forms, in r²SCAN: 1.91 (0.04 J/m² higher) and 2.05 (0.04 J/m² higher).", "r²SCAN": 1.96, "PBEsol": 1.93, "LAK": 1.98}, {"member": "Mo(110)", "note": "It has 7.1 per nm². From the bottom up, the repeat's layers of atoms around the N are 8 Mo / 8 Mo / 4 N / 8 Mo / 8 Mo, with 2.2, 1.3, 1.3 and 2.2 Å between their mean heights. The plane there that the fewest bonds between the leads' atoms cross has 44% as many as in the lower crystal, counting a bond as fading from 2.81 to 3.14 Å. Other forms, in r²SCAN: 0.877 (0.03 J/m² higher) and 0.996 (0.04 J/m² higher)."}, {"member": "NiAl(110)", "note": "It has 7.5 per nm². 9:6 cells of Mo:NiAl, with their closest rows 16° apart and strains of up to 2.5%. From the bottom up, the repeat's layers of atoms around the N are 9 Mo / 9 Mo / 4 N / 9 Mo + 1 N / 6 Al + 6 Ni, with 2.2, 1.2, 1.2 and 2.3 Å between their mean heights. The plane there that the fewest bonds between the leads' atoms cross has 56% as many as in the lower crystal, counting a bond as fading from 2.79 to 3.12 Å. Other forms, in r²SCAN: 1.36 (0.01 J/m² higher) and 1.56 (0.01 J/m² higher).", "r²SCAN": 1.56, "PBEsol": 1.49, "LAK": 1.63}, {"member": "Ru(0001)", "note": "It has 7.2 per nm². 14:15 cells of Mo:Ru, with their closest rows 11° apart and strains of up to 1.4%. From the bottom up, the repeat's layers of atoms around the N are 14 Mo / 14 Mo / 7 N / 15 Mo / 15 Ru, with 2.3, 1.3, 1.3 and 2.2 Å between their mean heights. The plane there that the fewest bonds between the leads' atoms cross has 38% as many as in the lower crystal, counting a bond as fading from 2.77 to 3.1 Å. Other forms, in r²SCAN: 1.2 (0.01 J/m² higher) and 1.23 (0.02 J/m² higher).", "r²SCAN": 1.17, "PBEsol": 1.1, "LAK": 1.25}, {"member": "W(110)", "note": "It has 7.1 per nm². 8:8 cells of Mo:W, with their closest rows 0° apart and strains of up to 0.3%. From the bottom up, the repeat's layers of atoms around the N are 8 Mo / 8 Mo / 4 N / 8 Mo / 8 W, with 2.2, 1.3, 1.3 and 2.2 Å between their mean heights. The plane there that the fewest bonds between the leads' atoms cross has 46% as many as in the lower crystal, counting a bond as fading from 2.82 to 3.15 Å. Other forms, in r²SCAN: 1.25 (0.04 J/m² higher) and 1.27 (0.10 J/m² higher).", "r²SCAN": 1.06, "PBEsol": 0.985, "LAK": 1.14, "PBEsol+SOC": 1.11}]}, {"quantity": "the least work of separation that was found, with the foreign atoms free to take either face, in J/m²", "methods_and_checks": ["Plane-wave DFT, at 0 K, with the other methods as single points. A join with foreign atoms is in the lowest form that was found with the conductors' faces free to rearrange, and not as a process would leave it. Leads of one conductor are aligned or twinned, so their clean join has no ordinary grain boundary and little or no resistance, whereas two conductors' has its own. Its values can differ twofold between nearly tied forms, or between repeats. The work of separation is the least that was found for a cut at the join, with the foreign atoms free to take any place on either face, so a fast crack may need more. The leads' atoms only relax after each such move, though that can rebuild a face. None comes from or goes to the bulk on parting, so the faces keep any vacancies of the join. Works of adhesion missed our lab check, on 12 similar pairs, nearly all with Cu. Clean cells at 0 K differed from the measurements, most of which were made hot, by 99% of their size on average (10 too high)."], "members": [{"member": "Cu(111)", "note": "It has 7.8 per nm². 11:14 cells of Mo:Cu, with their closest rows 4° apart and strains of up to 1.7%. From the bottom up, the repeat's layers of atoms around the N are 11 Mo / 11 Mo / 2 N / 10 Mo + 3 N / 1 N / 14 Cu / 14 Cu, with 2.2, 1.4, 0.9, 1.1, 1.3 and 2.1 Å between their mean heights. The plane there that the fewest bonds between the leads' atoms cross has 67% as many as in the lower crystal, counting a bond as fading from 2.77 to 3.09 Å.", "r²SCAN": 2.03, "PBEsol": 2.33, "RPBE": 1.33}, {"member": "C54 TiSi2(001)", "note": "It has 7.7 per nm². 4:11 cells of TiSi2:Mo, with their closest rows 13° apart and strains of up to 2.0%. From the bottom up, the repeat's layers of atoms around the N are 8 Si + 4 Ti / 8 Si + 4 Ti / 9 Mo + 4 N / 2 N / 11 Mo / 11 Mo, with 2.2, 2.1, 1.0, 1.4 and 2.2 Å between their mean heights. The plane there that the fewest bonds between the leads' atoms cross has 65% as many as in the lower crystal, counting a bond as fading from 2.8 to 3.12 Å. On parting, 2 Mo + 1 Si of the leads moved by over 1 Å (up to 3.7), and the work includes whatever that rebuilding gains.", "r²SCAN": 2.8, "PBEsol": 3.25, "RPBE": 2.22}, {"member": "Mo(110)", "note": "It has 7.1 per nm². From the bottom up, the repeat's layers of atoms around the N are 8 Mo / 8 Mo / 4 N / 8 Mo / 8 Mo, with 2.2, 1.3, 1.3 and 2.2 Å between their mean heights. The plane there that the fewest bonds between the leads' atoms cross has 44% as many as in the lower crystal, counting a bond as fading from 2.81 to 3.14 Å.", "r²SCAN": 4.11, "PBEsol": 4.41, "RPBE": 3.3}, {"member": "NiAl(110)", "note": "It has 7.5 per nm². 9:6 cells of Mo:NiAl, with their closest rows 16° apart and strains of up to 2.5%. From the bottom up, the repeat's layers of atoms around the N are 9 Mo / 9 Mo / 4 N / 9 Mo + 1 N / 6 Al + 6 Ni, with 2.2, 1.2, 1.2 and 2.3 Å between their mean heights. The plane there that the fewest bonds between the leads' atoms cross has 56% as many as in the lower crystal, counting a bond as fading from 2.79 to 3.12 Å. On parting, 1 Mo of the leads moved by over 1 Å (up to 1.0), and the work includes whatever that rebuilding gains.", "r²SCAN": 2.28, "PBEsol": 2.64, "RPBE": 1.67}, {"member": "Ru(0001)", "note": "It has 7.2 per nm². 14:15 cells of Mo:Ru, with their closest rows 11° apart and strains of up to 1.4%. From the bottom up, the repeat's layers of atoms around the N are 14 Mo / 14 Mo / 7 N / 15 Mo / 15 Ru, with 2.3, 1.3, 1.3 and 2.2 Å between their mean heights. The plane there that the fewest bonds between the leads' atoms cross has 38% as many as in the lower crystal, counting a bond as fading from 2.77 to 3.1 Å. On parting, 8 Mo of the leads moved by over 1 Å (up to 1.9), and the work includes whatever that rebuilding gains.", "r²SCAN": 3.85, "PBEsol": 4.34, "RPBE": 3.08}, {"member": "W(110)", "note": "It has 7.1 per nm². 8:8 cells of Mo:W, with their closest rows 0° apart and strains of up to 0.3%. From the bottom up, the repeat's layers of atoms around the N are 8 Mo / 8 Mo / 4 N / 8 Mo / 8 W, with 2.2, 1.3, 1.3 and 2.2 Å between their mean heights. The plane there that the fewest bonds between the leads' atoms cross has 46% as many as in the lower crystal, counting a bond as fading from 2.82 to 3.15 Å.", "r²SCAN": 4.2, "PBEsol": 4.49, "RPBE": 3.39}], "agreement": {"margin": 0.05, "all methods": {"on_each_member's_sign": {"agree": 6, "disagree": 0}, "on_each_pair's_order": {"agree": 15, "disagree": 0}}, "PBEsol against r²SCAN": {"on_each_member's_sign": {"agree": 6, "disagree": 0}, "on_each_pair's_order": {"agree": 15, "disagree": 0}, "mean_difference": 0.365, "mean_absolute_difference_as_percent_of_the_mean_size": 11.4, "mean_absolute_difference_in_changes_between_members_as_percent_of_their_mean_size": 8.7}, "RPBE against r²SCAN": {"on_each_member's_sign": {"agree": 6, "disagree": 0}, "on_each_pair's_order": {"agree": 15, "disagree": 0}, "mean_difference": -0.713, "mean_absolute_difference_as_percent_of_the_mean_size": 22.2, "mean_absolute_difference_in_changes_between_members_as_percent_of_their_mean_size": 10.5}}}]}